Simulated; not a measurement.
{"material": "AgNbO₃/BaTiO₃ on GdScO₃(001)", "family": "junctions of perovskite oxides", "design": {"substrate": "GdScO3", "face": "001", "first": "AgNbO3", "second": "BaTiO3"}, "junction": "AgNbO₃/BaTiO₃ on GdScO₃(001)", "structure": "perovskite", "substrate": "GdScO₃", "face": "(001)", "method": {"program": "dft", "version": "0.2.0 for most permittivities and relaxations of superlattices", "settings": "PAW at 520 eV. Each layer is relaxed in r²SCAN as a strained bulk crystal. Its band edges are those of a dielectric-dependent hybrid, which is PBE0 with its share of exact exchange set once to the inverse of the layer's electronic permittivity in r²SCAN. r²SCAN adds the shifts from a finer k-mesh and from spin–orbit coupling. The potentials at the atoms of an r²SCAN superlattice line up the two layers, whose middles are held while the interfaces relax, and the barriers are the mean of its two interfaces'."}, "check_against_measurements": {"summary": "The barrier for holes was compared with five measured junctions (Schafranek et al., 2011; Treske et al., 2015; Baniecki et al., 2017; Kim et al., 2019; Hoffmann et al., 2026), which are too few for a verdict. Two of the five are photoemission values that their authors think 0.3 and 0.4 eV too small, and two more junctions were left out since laboratories disagree. Its mean error was 0.58 eV in a value, more than the measured values' mean size of 0.34 eV, and 0.43 eV in a change between two junctions, which beats predicting no change (0.73 eV) only through one of the five. Two barriers calculated as 1.1 eV were measured as 0.16 and 0.30 eV, and one calculated as −0.54 eV as 0.15 eV. HSE06, which hadn't been chosen beforehand, did better on the same five, with 0.37 eV in a value and 0.16 eV in a change. The barrier for electrons did worse than predicting no change, with a mean error of 1.2 eV on six junctions, whose values were derived from valence offsets and gaps, or from tunnelling fits that their authors call underestimates (Kim et al., 2017 and 2019; Cho et al., 2021). Alloys and the gaps are unchecked.", "properties": {"barrier for holes": {"bar": "missed, with too few cases, an error in a change of 0.43 eV, against a bar of 0.35 and 0.73 for predicting no change, and an error in a value of 0.58 eV, against a bar of 0.17", "least_change_taken_as_resolved": "0.75 eV"}}, "failed": {"barrier for electrons": "an error in a change of 0.83 eV, against a bar of 0.13 and 0.27 for predicting no change"}}, "warnings": "An alloy is one small ordered cell, the interfaces are undoped, and the atoms don't vibrate. Whether a layer could be grown, or would relax its strain, separate or take another structure, is untested. Each bulk layer keeps a centre of inversion, so a ferroelectric is calculated unpolarised. The superlattice's free planes can polarise. In five junctions with a titanate, barring their moves in the plane changed the r²SCAN line-up by up to 0.05 eV. Relaxed in the DFT code's r²SCAN, eleven alloys' lattice constants lay from 0.1% below to 0.8% above the interpolated ones, so an alloy's strains can be out by that much. Two B cations in equal amounts are in rock-salt order, whose gap may be far from a random alloy's. The layers share an AO plane at one interface and a BO₂ plane at the other, and the barriers are the mean of the two. Those planes leave no charge even where the cations' valences differ, so any electron gas is left out.", "definitions": "The barrier for electrons is the second layer's conduction edge less the first's, and that for holes is the first's valence edge less the second's. Of the four methods, the last is the result, and the only one that the check against measurements speaks of. The substrate only sets the lattice in the plane. Strain is positive under tension, against a lattice that in an alloy is interpolated linearly between calculated ones.", "barriers_from_the_first_layer_into_the_second_eV": {"r²SCAN": {"electrons": 0.24, "holes": 0.355}, "HSE06": {"electrons": 0.381, "holes": 0.256}, "dielectric-dependent hybrid": {"electrons": 0.381, "holes": 0.45}, "that hybrid with spin–orbit coupling": {"electrons": 0.37, "holes": 0.561}}, "calculated_alignment": "straddling (type I)", "layers": [{"material": "AgNbO₃", "is_an_ordered_model_of_an_alloy": false, "strains_along_the_cell_vectors_in_the_plane_percent": [0.83, 0.83], "principal_strains_in_the_plane_percent": [0.83, 0.83], "strain_along_the_growth_percent": -0.5, "mean_bonds_A": {"Nb–O": 1.998}, "mean_B_O_B_angles_degrees": {"in the plane": 162.3, "across the plane": 159.2}, "electronic_permittivity_r2scan": 7.08, "share_of_exact_exchange": 0.141, "orbitals_of_the_edges_r2scan": {"valence": {"O 2p": 0.445, "Ag 4d": 0.551}, "conduction": {"Nb 4d": 0.999}}, "gap_eV": {"r²SCAN": 1.574, "HSE06": 2.587, "dielectric-dependent hybrid": 2.381, "that hybrid with spin–orbit coupling": 2.268}, "structure_before_relaxing_A": {"symbols": ["O", "O", "O", "O", "O", "O", "O", "O", "O", "O", "O", "O", "Nb", "Nb", "Nb", "Nb", "Ag", "Ag", "Ag", "Ag"], "cell": [[5.601, 0.0, 0.0], [0.0, 5.601, 0.0], [0.0, 0.0, 7.817224]], "positions": [[1.260225, 1.540275, -0.19543], [4.060725, 1.260225, 0.19543], [1.540275, 4.340775, -0.19543], [4.340775, 4.060725, 0.19543], [0.280052, 0.0, 1.954306], [2.520448, 2.8005, 1.954306], [1.540275, 1.260225, 4.104042], [4.340775, 1.540275, 3.713183], [1.260225, 4.060725, 4.104042], [4.060725, 4.340775, 3.713183], [-0.280052, 0.0, 5.862918], [3.080552, 2.8005, 5.862918], [0.0, 0.0, 0.0], [2.8005, 2.8005, 0.0], [0.0, 0.0, 3.908612], [2.8005, 2.8005, 3.908612], [2.8005, 0.0, 1.954306], [0.0, 2.8005, 1.954306], [2.8005, 0.0, 5.862918], [0.0, 2.8005, 5.862918]]}, "structure_after_relaxing_A": {"symbols": ["O", "O", "O", "O", "O", "O", "O", "O", "O", "O", "O", "O", "Nb", "Nb", "Nb", "Nb", "Ag", "Ag", "Ag", "Ag"], "cell": [[5.601, 0.0, 0.0], [0.0, 5.601, 0.0], [0.0, 0.13183, 7.816715]], "positions": [[1.270894, 1.658615, 7.567865], [4.071394, 1.273714, 0.24885], [1.529606, 4.459115, 7.567865], [4.330106, 4.074214, 0.24885], [0.358143, 0.032957, 1.954179], [2.442357, 2.833457, 1.954179], [1.529606, 1.339629, 4.157207], [4.330106, 1.5927, 3.659507], [1.270894, 4.140129, 4.157207], [4.071394, 4.3932, 3.659507], [5.242857, 0.098872, 5.862536], [3.158643, 2.899372, 5.862536], [0.0, 0.0, -0.0], [2.8005, 2.8005, 0.0], [0.0, 0.065915, 3.908357], [2.8005, 2.866415, 3.908357], [2.80494, 0.032957, 1.954179], [-0.00444, 2.833457, 1.954179], [2.79606, 0.098872, 5.862536], [0.00444, 2.899372, 5.862536]]}}, {"material": "BaTiO₃", "is_an_ordered_model_of_an_alloy": false, "strains_along_the_cell_vectors_in_the_plane_percent": [-0.85, -0.85], "principal_strains_in_the_plane_percent": [-0.85, -0.85], "strain_along_the_growth_percent": 0.62, "mean_bonds_A": {"Ti–O": 1.99}, "mean_B_O_B_angles_degrees": {"in the plane": 180.0, "across the plane": 180.0}, "electronic_permittivity_r2scan": 6.03, "share_of_exact_exchange": 0.166, "orbitals_of_the_edges_r2scan": {"valence": {"O 2p": 1.0}, "conduction": {"Ti 3d": 1.0}}, "gap_eV": {"r²SCAN": 2.168, "HSE06": 3.224, "dielectric-dependent hybrid": 3.211, "that hybrid with spin–orbit coupling": 3.199}, "structure_before_relaxing_A": {"symbols": ["O", "O", "O", "O", "O", "O", "O", "O", "O", "O", "O", "O", "Ti", "Ti", "Ti", "Ti", "Ba", "Ba", "Ba", "Ba"], "cell": [[5.601, 0.0, 0.0], [0.0, 5.601, 0.0], [0.0, 0.0, 8.029004]], "positions": [[1.260225, 1.540275, -0.200748], [4.060725, 1.260225, 0.200748], [1.540275, 4.340775, -0.200748], [4.340775, 4.060725, 0.200748], [0.280019, 0.0, 2.007251], [2.520481, 2.8005, 2.007251], [1.260225, 1.540275, 4.215249], [4.060725, 1.260225, 3.813754], [1.540275, 4.340775, 4.215249], [4.340775, 4.060725, 3.813754], [-0.280019, 0.0, 6.021753], [3.080519, 2.8005, 6.021753], [0.0, 0.0, 0.0], [2.8005, 2.8005, 0.0], [0.0, 0.0, 4.014502], [2.8005, 2.8005, 4.014502], [2.8005, 0.0, 2.007251], [0.0, 2.8005, 2.007251], [2.8005, 0.0, 6.021753], [0.0, 2.8005, 6.021753]]}, "structure_after_relaxing_A": {"symbols": ["O", "O", "O", "O", "O", "O", "O", "O", "O", "O", "O", "O", "Ti", "Ti", "Ti", "Ti", "Ba", "Ba", "Ba", "Ba"], "cell": [[5.601, 0.0, 0.0], [0.0, 5.601, 0.0], [0.0, 0.0, 8.037874]], "positions": [[1.400261, 1.400269, 8.037843], [4.200761, 1.400231, 3.1e-05], [1.400239, 4.200769, 8.037843], [4.200739, 4.200731, 3.1e-05], [1e-06, 5.3e-05, 2.009469], [2.800499, 2.800553, 2.009469], [1.400261, 1.400269, 4.018968], [4.200761, 1.400231, 4.018906], [1.400239, 4.200769, 4.018968], [4.200739, 4.200731, 4.018906], [5.600999, -5.3e-05, 6.028406], [2.800501, 2.800447, 6.028406], [0.0, 0.0, 0.0], [2.8005, 2.8005, 0.0], [0.0, 0.0, 4.018937], [2.8005, 2.8005, 4.018937], [2.800479, 2.8e-05, 2.009469], [2.1e-05, 2.800528, 2.009469], [2.800521, -2.8e-05, 6.028406], [-2.1e-05, 2.800472, 6.028406]]}}], "superlattice": {"thicknesses_A": {"AgNbO₃": 21.5, "BaTiO₃": 26.1}, "atoms_held": [1, 3, 6, 8, 11, 14, 17, 20, 23, 26, 29, 31, 34, 36, 39, 42, 45, 48, 51, 53, 56, 59, 63, 66, 70, 73, 76, 79, 82, 85, 89, 92, 95, 98, 102, 105, 108, 111, 115, 118], "structure_before_relaxing_A": {"symbols": ["O", "O", "O", "O", "O", "O", "O", "O", "O", "O", "O", "O", "O", "O", "O", "O", "O", "O", "O", "O", "O", "O", "O", "O", "O", "O", "O", "O", "O", "O", "O", "O", "O", "Nb", "Nb", "Nb", "Nb", "Nb", "Nb", "Nb", "Nb", "Nb", "Nb", "Nb", "Ag", "Ag", "Ag", "Ag", "Ag", "Ag", "Ag", "Ag", "Ag", "Ag", "Ag", "O", "O", "O", "O", "O", "O", "O", "O", "O", "O", "O", "O", "O", "O", "O", "O", "O", "O", "O", "O", "O", "O", "O", "O", "O", "O", "O", "O", "O", "O", "O", "O", "O", "O", "O", "O", "O", "O", "O", "Ti", "Ti", "Ti", "Ti", "Ti", "Ti", "Ti", "Ti", "Ti", "Ti", "Ti", "Ti", "Ti", "Ba", "Ba", "Ba", "Ba", "Ba", "Ba", "Ba", "Ba", "Ba", "Ba", "Ba", "Ba", "Ba"], "cell": [[5.601, 0.0, 0.0], [0.0, 5.601, 0.0], [0.0, 0.362533, 47.619057]], "positions": [[1.270894, 1.889318, 47.370207], [1.270894, 1.658615, 7.567865], [1.270894, 1.790445, 15.38458], [4.071394, 1.405544, 8.065565], [4.071394, 1.537374, 15.88228], [1.529606, 4.689818, 47.370207], [1.529606, 4.459115, 7.567865], [1.529606, 4.590945, 15.38458], [4.330106, 4.206044, 8.065565], [4.330106, 4.337874, 15.88228], [0.358143, 0.032957, 1.954179], [0.358143, 0.164787, 9.770894], [0.358143, 0.296617, 17.587609], [2.442357, 2.833457, 1.954179], [2.442357, 2.965287, 9.770894], [2.442357, 3.097117, 17.587609], [1.529606, 1.339629, 4.157207], [1.529606, 1.471459, 11.973922], [1.529606, 1.603289, 19.790637], [4.330106, 1.5927, 3.659507], [4.330106, 1.72453, 11.476222], [4.330106, 1.85636, 19.292937], [1.270894, 4.140129, 4.157207], [1.270894, 4.271959, 11.973922], [1.270894, 4.403789, 19.790637], [4.071394, 4.3932, 3.659507], [4.071394, 4.52503, 11.476222], [4.071394, 4.65686, 19.292937], [5.242857, 0.098872, 5.862536], [5.242857, 0.230702, 13.679251], [3.158643, 2.899372, 5.862536], [3.158643, 3.031202, 13.679251], [3.158643, 3.163032, 21.495966], [0.0, 0.0, 0.0], [0.0, 0.13183, 7.816715], [0.0, 0.26366, 15.63343], [2.8005, 2.93233, 7.816715], [2.8005, 3.06416, 15.63343], [0.0, 0.065915, 3.908357], [0.0, 0.197745, 11.725072], [0.0, 0.329575, 19.541787], [2.8005, 2.866415, 3.908357], [2.8005, 2.998245, 11.725072], [2.8005, 3.130075, 19.541787], [2.80494, 0.032957, 1.954179], [2.80494, 0.164787, 9.770894], [2.80494, 0.296617, 17.587609], [5.59656, 2.833457, 1.954179], [5.59656, 2.965287, 9.770894], [5.59656, 3.097117, 17.587609], [2.79606, 0.098872, 5.862536], [2.79606, 0.230702, 13.679251], [0.00444, 2.899372, 5.862536], [0.00444, 3.031202, 13.679251], [0.00444, 3.163032, 21.495966], [1.400261, 1.762802, 23.505404], [1.400261, 1.762802, 31.543278], [1.400261, 1.762802, 39.581152], [4.200761, 1.762764, 23.505466], [4.200761, 1.762764, 31.54334], [4.200761, 1.762764, 39.581214], [4.200761, 1.400231, 3.1e-05], [1.400239, 4.563302, 23.505404], [1.400239, 4.563302, 31.543278], [1.400239, 4.563302, 39.581152], [4.200739, 4.563264, 23.505466], [4.200739, 4.563264, 31.54334], [4.200739, 4.563264, 39.581214], [4.200739, 4.200731, 3.1e-05], [1e-06, 0.362586, 25.514904], [1e-06, 0.362586, 33.552778], [1e-06, 0.362586, 41.590652], [2.800499, 3.163086, 25.514904], [2.800499, 3.163086, 33.552778], [2.800499, 3.163086, 41.590652], [1.400261, 1.762802, 27.524403], [1.400261, 1.762802, 35.562277], [1.400261, 1.762802, 43.600151], [4.200761, 1.762764, 27.524341], [4.200761, 1.762764, 35.562215], [4.200761, 1.762764, 43.600089], [1.400239, 4.563302, 27.524403], [1.400239, 4.563302, 35.562277], [1.400239, 4.563302, 43.600151], [4.200739, 4.563264, 27.524341], [4.200739, 4.563264, 35.562215], [4.200739, 4.563264, 43.600089], [5.600999, 0.362479, 21.495967], [5.600999, 0.362479, 29.533841], [5.600999, 0.362479, 37.571715], [5.600999, 0.362479, 45.609589], [2.800501, 3.16298, 29.533841], [2.800501, 3.16298, 37.571715], [2.800501, 3.16298, 45.609589], [0.0, 0.362532, 23.505435], [0.0, 0.362533, 31.543309], [0.0, 0.362533, 39.581183], [2.8005, 3.163032, 23.505435], [2.8005, 3.163032, 31.543309], [2.8005, 3.163032, 39.581183], [2.8005, 2.8005, -0.0], [0.0, 0.362533, 27.524372], [0.0, 0.362533, 35.562246], [0.0, 0.362533, 43.60012], [2.8005, 3.163032, 27.524372], [2.8005, 3.163033, 35.562246], [2.8005, 3.163032, 43.60012], [2.800479, 0.36256, 25.514904], [2.800479, 0.36256, 33.552778], [2.800479, 0.36256, 41.590652], [2.1e-05, 3.16306, 25.514904], [2.1e-05, 3.163061, 33.552778], [2.1e-05, 3.16306, 41.590652], [2.800521, 0.362505, 21.495967], [2.800521, 0.362505, 29.533841], [2.800521, 0.362505, 37.571715], [2.800521, 0.362505, 45.609589], [5.600979, 3.163004, 29.533841], [5.600979, 3.163004, 37.571715], [5.600979, 3.163004, 45.609589]]}, "structure_after_relaxing_A": {"symbols": ["O", "O", "O", "O", "O", "O", "O", "O", "O", "O", "O", "O", "O", "O", "O", "O", "O", "O", "O", "O", "O", "O", "O", "O", "O", "O", "O", "O", "O", "O", "O", "O", "O", "Nb", "Nb", "Nb", "Nb", "Nb", "Nb", "Nb", "Nb", "Nb", "Nb", "Nb", "Ag", "Ag", "Ag", "Ag", "Ag", "Ag", "Ag", "Ag", "Ag", "Ag", "Ag", "O", "O", "O", "O", "O", "O", "O", "O", "O", "O", "O", "O", "O", "O", "O", "O", "O", "O", "O", "O", "O", "O", "O", "O", "O", "O", "O", "O", "O", "O", "O", "O", "O", "O", "O", "O", "O", "O", "O", "Ti", "Ti", "Ti", "Ti", "Ti", "Ti", "Ti", "Ti", "Ti", "Ti", "Ti", "Ti", "Ti", "Ba", "Ba", "Ba", "Ba", "Ba", "Ba", "Ba", "Ba", "Ba", "Ba", "Ba", "Ba", "Ba"], "cell": [[5.601, 0.0, 0.0], [0.0, 5.601, 0.0], [0.0, 0.362533, 47.619057]], "positions": [[1.435983, 1.772828, 47.509537], [1.270894, 1.658615, 7.567865], [1.217621, 1.855364, 15.431801], [4.071394, 1.405544, 8.065565], [4.011176, 1.496236, 15.892456], [1.436778, 4.549254, 47.527756], [1.529606, 4.459115, 7.567865], [1.58623, 4.655977, 15.37305], [4.330106, 4.206044, 8.065565], [4.409068, 4.288134, 15.83889], [0.262113, 0.018122, 1.997478], [0.358143, 0.164787, 9.770894], [0.298341, 0.231383, 17.57715], [2.561163, 2.769716, 1.979054], [2.442357, 2.965287, 9.770894], [2.525309, 3.188643, 17.573917], [1.654538, 1.245624, 4.146136], [1.529606, 1.471459, 11.973922], [1.602313, 1.557224, 19.578825], [4.48251, 1.711337, 3.71186], [4.330106, 1.72453, 11.476222], [4.376508, 1.920149, 19.386901], [1.222963, 4.047377, 4.128609], [1.270894, 4.271959, 11.973922], [1.231923, 4.371759, 19.77268], [3.996911, 4.511441, 3.695131], [4.071394, 4.52503, 11.476222], [4.016117, 4.744371, 19.420787], [5.257288, 0.10509, 5.867134], [5.242857, 0.230702, 13.679251], [3.146502, 2.899284, 5.872258], [3.158643, 3.031202, 13.679251], [2.96356, 3.114191, 21.511534], [-0.063965, -0.001279, 0.064703], [0.0, 0.13183, 7.816715], [-0.035899, 0.458025, 15.635616], [2.8005, 2.93233, 7.816715], [2.835128, 3.269728, 15.626941], [0.229603, 0.040242, 3.972846], [0.0, 0.197745, 11.725072], [-0.120611, 0.379014, 19.527202], [3.045863, 2.911059, 3.892514], [2.8005, 2.998245, 11.725072], [2.650689, 3.142191, 19.557584], [2.851336, 0.102025, 1.90945], [2.80494, 0.164787, 9.770894], [2.744947, 0.333531, 17.561572], [5.659504, 2.829111, 1.895354], [5.59656, 2.965287, 9.770894], [5.602153, 3.172487, 17.618245], [2.854073, 0.116084, 5.913578], [2.79606, 0.230702, 13.679251], [0.051234, 2.873418, 5.876897], [0.00444, 3.031202, 13.679251], [-0.084492, 3.173099, 21.721874], [1.445201, 1.762248, 23.525576], [1.400261, 1.762802, 31.543278], [1.434385, 1.769221, 39.578096], [4.226015, 1.721185, 23.573601], [4.200761, 1.762764, 31.54334], [4.247944, 1.747374, 39.578821], [4.211678, 1.403266, 0.062654], [1.447982, 4.534532, 23.50112], [1.400239, 4.563302, 31.543278], [1.432127, 4.563426, 39.57681], [4.243866, 4.576209, 23.544601], [4.200739, 4.563264, 31.54334], [4.250255, 4.583871, 39.579503], [4.219299, 4.183687, 0.076136], [0.009505, 0.351056, 25.527412], [1e-06, 0.362586, 33.552778], [0.011118, 0.370747, 41.616824], [2.786612, 3.160157, 25.524477], [2.800499, 3.163086, 33.552778], [2.805619, 3.171622, 41.543519], [1.350949, 1.746789, 27.537014], [1.400261, 1.762802, 35.562277], [1.407158, 1.799741, 43.609643], [4.150498, 1.770162, 27.530916], [4.200761, 1.762764, 35.562215], [4.195183, 1.793003, 43.587814], [1.349645, 4.570115, 27.54047], [1.400239, 4.563302, 35.562277], [1.385031, 4.60163, 43.607521], [4.151284, 4.546705, 27.533376], [4.200739, 4.563264, 35.562215], [4.213412, 4.606626, 43.584982], [5.532614, 0.42145, 21.487548], [5.587883, 0.360678, 29.541425], [5.600999, 0.362479, 37.571715], [5.564243, 0.364333, 45.663324], [2.7899, 3.159749, 29.540134], [2.800501, 3.16298, 37.571715], [2.834339, 3.174788, 45.556317], [-0.113938, 0.358608, 23.541621], [0.0, 0.362533, 31.543309], [-0.071407, 0.356177, 39.538983], [2.696745, 3.141155, 23.533073], [2.8005, 3.163032, 31.543309], [2.721276, 3.156879, 39.616587], [2.678093, 2.800811, 0.125014], [0.076398, 0.354912, 27.538325], [0.0, 0.362533, 35.562246], [-0.021552, 0.295957, 43.528075], [2.874822, 3.155168, 27.536916], [2.8005, 3.163033, 35.562246], [2.785005, 3.094627, 43.670371], [2.789842, 0.349748, 25.54166], [2.800479, 0.36256, 33.552778], [2.783945, 0.352798, 41.585442], [-0.01089, 3.156022, 25.508477], [2.1e-05, 3.163061, 33.552778], [-0.017633, 3.149628, 41.586029], [2.747309, 0.329175, 21.62393], [2.81081, 0.359401, 29.54767], [2.800521, 0.362505, 37.571715], [2.780338, 0.348866, 45.597491], [5.610799, 3.159939, 29.544861], [5.600979, 3.163004, 37.571715], [5.576565, 3.153257, 45.601425]]}}, "run_times": ["r²SCAN relaxation of a strained layer in the DFT code, 4 runs (20 atoms): 22 to 30 s each on 16 vCPUs (AMD EPYC).", "r²SCAN bands and permittivity of a strained layer in the DFT code, 2 runs (20 atoms): 47 to 78 s each on 16 vCPUs (AMD EPYC).", "r²SCAN, HSE06, dielectric-dependent hybrid and spin–orbit levels of a strained layer in the DFT code, 2 runs (20 atoms): 85 to 158 s each on 16 vCPUs (AMD EPYC).", "r²SCAN relaxation of the superlattice (120 atoms): 849 s on 16 vCPUs (Intel Xeon)."]}